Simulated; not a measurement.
{"formula": "Cd4Te3O11(TeO3)", "space_group": "P-1", "property": "Bader charges", "method": {"name": "r²SCAN, with Bader's analysis of the density", "program": "our DFT code", "known_error": "In our tests on over 100 crystals, our DFT code's and VASP's mean charges of an element differed by 0.01 e in the median, and by about 0.3 e at most, in perchlorates, where our DFT code's match a calculation with all the electrons."}, "notes": ["Sites are numbered by element in the order of the structure's list, and are given only where an element's atoms differ by 0.05 e or more.", "A Bader charge is not an oxidation state: in a salt it's usually smaller, and in an alloy it also counts how the atoms share the space.", "Our own script averages the atoms' charges, and gives any maximum of the density on a bond between two like atoms of a non-metal or metalloid to those atoms.", "The values leave out spin–orbit coupling.", "The remaining notes are on the crystal's structure and ground state.", "The gap in r²SCAN is typically 20 to 30% too narrow, by our tests."], "values": {"mean_charges_e": {"Cd": 1.4, "Te": 2.91, "O": -1.23}, "charges_of_unlike_sites_e": {"Te1": 2.36, "Te2": 3.44, "Te3": 3.42, "Te4": 2.42, "O1": -1.22, "O2": -1.21, "O3": -1.25, "O4": -1.26, "O5": -1.21, "O6": -1.21, "O7": -1.26, "O8": -1.22, "O9": -1.21, "O10": -1.29, "O11": -1.23, "O12": -1.25, "O13": -1.21, "O14": -1.21}, "mean_basin_volumes_Å3": {"Cd": 14.3, "Te": 13.3, "O": 13.4}}, "structure": {"cell": {"a": 7.446, "b": 8.353, "c": 10.022, "alpha": 87.05, "beta": 78.87, "gamma": 77.19}, "sites": [["Cd", "1a", 0, 0, 0], ["Cd", "1d", 0.5, 0, 0], ["Cd", "2i", 0.1901, 0.347, 0.8917], ["Cd", "2i", 0.2567, 0.4908, 0.4921], ["Cd", "2i", 0.3082, 0.6252, 0.1131], ["Te", "2i", 0.042, 0.1673, 0.6462], ["Te", "2i", 0.1198, 0.2695, 0.2337], ["Te", "2i", 0.3762, 0.7237, 0.7732], ["Te", "2i", 0.44, 0.8986, 0.3488], ["O", "2i", 0.0036, 0.8213, 0.1621], ["O", "2i", 0.043, 0.3551, 0.4103], ["O", "2i", 0.0623, 0.4647, 0.1331], ["O", "2i", 0.1144, 0.8036, 0.7561], ["O", "2i", 0.1999, 0.6917, 0.342], ["O", "2i", 0.206, 0.1538, 0.067], ["O", "2i", 0.2114, 0.0512, 0.3253], ["O", "2i", 0.2308, 0.2896, 0.6443], ["O", "2i", 0.3181, 0.8456, 0.9353], ["O", "2i", 0.3588, 0.3319, 0.2229], ["O", "2i", 0.3673, 0.5322, 0.8882], ["O", "2i", 0.4113, 0.9368, 0.6678], ["O", "2i", 0.43, 0.6125, 0.6083], ["O", "2i", 0.4958, 0.1831, 0.827]], "relaxed_in": "r²SCAN", "starting_structure": "a measured one from the Crystallography Open Database"}, "ground_state": {"method": "r²SCAN", "program": "our DFT code", "energy_above_hull_meV_per_atom": 0, "magnetic_order": "none"}, "run_times": {"this_property": ["Our DFT code, r²SCAN single point with Bader charges (44 atoms, 75 k-points): 66 s on 16 vCPUs (AMD EPYC)."]}}